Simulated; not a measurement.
{"formula": "La3AuS6", "space_group": "P-1", "property": "effective masses", "method": {"name": "r²SCAN+rVV10 without spin–orbit coupling or phonons, as the bare bands' conductivity masses, averaged over each edge's carriers at 300 K", "program": "The DFT code and BoltzTraP2 26.3.1", "known_error": "In our tests against HSE06 with spin–orbit coupling, r²SCAN's mean masses were 8% off for the electrons of 12 semiconductors and 13% off for the holes of nine, which were mostly too light."}, "notes": ["A carrier's mass is the harmonic mean over directions.", "The distance to the next band is the least at one k-point, among the states within 0.1 eV of the edge.", "Spin–orbit coupling on its heavy atoms can change the masses markedly.", "Coordinates of k are in the reciprocal axes of the conventional cell.", "The remaining notes are on the crystal's structure and ground state.", "The gap in r²SCAN+rVV10 is typically 20 to 30% too narrow, by our tests."], "caution": "Some of these results are doubtful; see the notes after them.", "structure": {"cell": {"a": 4.56, "b": 6.852, "c": 8.457, "alpha": 92.13, "beta": 103.13, "gamma": 95.32}, "sites": [["La", "1a", 0, 0, 0], ["La", "2i", 0.3675, 0.4611, 0.7233], ["Au", "1b", 0, 0, 0.5], ["S", "2i", 0.1406, 0.2913, 0.3771], ["S", "2i", 0.1724, 0.8114, 0.307], ["S", "2i", 0.4633, 0.7421, 0.9856]], "relaxed_in": "r²SCAN+rVV10", "starting_structure": "a calculated one from the Open Quantum Materials Database"}, "values": {"electron_mass_mₑ": 1.5, "electron_masses_by_direction_mₑ": {"at 15° from b": 0.75, "at 3° from c": 1.9, "at 15° from the normal to the bc plane": 7.0}, "electron_density_of_states_mass_mₑ": 2.2, "effective_density_of_conduction_states_at_300_K_per_cm3": 8.3e+19, "conduction_bottom_at": "zone-boundary point k = (0, 0.5, 0)", "distance_to_the_next_conduction_band_eV": 1.8, "hole_mass_mₑ": 1.1, "hole_masses_by_direction_mₑ": {"at 4° from b": 0.43, "at 10° from the normal to the bc plane": 6.0, "at 4° from the normal to the ab plane": 8.6}, "hole_density_of_states_mass_mₑ": 4.6, "effective_density_of_valence_states_at_300_K_per_cm3": 2.4e+20, "valence_top_at": "near k = (0.11, 0, −0.39)", "distance_to_the_next_valence_band_eV": 0.02}, "ground_state": {"method": "r²SCAN+rVV10", "program": "dft", "energy_above_hull_meV_per_atom": 112, "magnetic_order": "none"}, "notes_on_the_results": {"notes": ["HSE06 puts the valence top at Γ, so the holes' masses may differ from these."]}, "run_times": {"this_property": ["r²SCAN+rVV10 single point with band energies, 5 runs (10 atoms, 40 k-points): from 13 s (bands at 292 k-points) to 15 s (bands at 320 k-points) on 16 vCPUs (AMD EPYC), summing to 70 s.", "r²SCAN+rVV10 single point with band energies (10 atoms, 40 k-points, bands at 1 k-point): 12 s on 4 vCPUs (AMD EPYC).", "BoltzTraP2, band interpolation and Boltzmann transport (10 atoms, 5 bands, 632 irreducible k-points): 9 s on 4 vCPUs (AMD EPYC).", "Together these used 20 vCPU-minutes."]}}